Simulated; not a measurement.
{"formula": "GdNi2Ga3", "space_group": "P6/mmm", "property": "Bader charges", "method": {"name": "r²SCAN, with Bader's analysis of the density", "program": "our DFT code", "known_error": "In our tests on over 100 crystals, our DFT code's and VASP's mean charges of an element differed by 0.01 e in the median, and by about 0.3 e at most, in perchlorates, where our DFT code's match a calculation with all the electrons."}, "notes": ["A Bader charge is not an oxidation state: in a salt it's usually smaller, and in an alloy it also counts how the atoms share the space.", "Our own script averages the atoms' charges, and gives any maximum of the density on a bond between two like atoms of a non-metal or metalloid to those atoms.", "Electrons between the atoms, as in an electride, count as an atom's unless the density has a maximum there.", "The remaining notes are on the crystal's structure and ground state.", "r²SCAN can choose the wrong magnetic order in a metal."], "structure": {"cell": {"a": 5.206, "c": 3.97}, "sites": [["Gd", "1a", 0, 0, 0], ["Ni", "2c", "1/3", "2/3", 0], ["Ga", "3g", 0.5, 0, 0.5]], "relaxed_in": "r²SCAN", "starting_structure": "a calculated one from the Open Quantum Materials Database"}, "values": {"mean_charges_e": {"Gd": 1.53, "Ni": -0.51, "Ga": -0.17}, "mean_basin_volumes_Å3": {"Gd": 17.4, "Ni": 14.1, "Ga": 15.8}}, "ground_state": {"method": "r²SCAN", "program": "our DFT code", "energy_above_hull_meV_per_atom": 8, "magnetic_order": "antiferromagnetic"}, "run_times": {"this_property": ["Our DFT code, r²SCAN single point with Bader charges (12 atoms, 650 k-points, spin-polarised): 68 s on 16 vCPUs (Intel Xeon)."]}}